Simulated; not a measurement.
{"step": "P2* → 2 P*", "face": "Al₃Ta(110)", "about": "Part of a survey of atoms and small clusters of C, B, Si and P, some with N or O, which a precursor or co-reactant might leave in the thermal atomic layer deposition of Al3Ta on itself. The slab was cut from the crystal at rev-vdW-DF2's lattice (a = 3.846, c = 8.550 Å), and is 8.1 Å thick, with its lowest 57% of atoms held and Al outermost. In rev-vdW-DF2 it had the lowest surface energy of 23 endings of 9 low-index faces that aren't polar, each in its smallest cell, at chemical potentials midway between those of the film's equilibria with its two neighbouring solids. In rev-vdW-DF2's tests of this slab with Cl, CO and an adatom, a finer k-mesh than the energies' moved an energy of adsorption by up to 0.01 eV (0.7%), a wider cell (where the site was the same) by 0.01 eV (0.6%), and more held layers by 0.04 eV (2.3%), where the percentages are of those energies' mean size.", "method": "Plane-wave PAW DFT in our DFT code. rev-vdW-DF2 made the structures and vibrations, from starts that learned potentials proposed, and r²SCAN+rVV10, optB88-vdW and RPBE are single points on those structures. optB88-vdW is close kin to rev-vdW-DF2, so their agreement shows little, and RPBE has no dispersion, so it binds large fragments too weakly. A star marks what is adsorbed. Each fragment is alone in its cell on a clean face, where a film that grows is crowded and rough. Energies are electronic, with no zero-point energy unless they say so. The slab is Al66Ta18, with its lowest 48 atoms held, in a cell of 1.40 nm² by 22.5 Å, with a dipole correction. Its k-mesh is 2×2 shifted for structures and 3×3 for energies, which are extrapolated from a Gaussian smearing of 0.2 eV. Each energy had a search for lower electronic states. rev-vdW-DF2's also tested for a magnet, and the other methods have spin only where it found one. Wavenumbers are with the slab held still, so by the reduced mass the stretch of a bond to one of its atoms is too low, by up to about half where that atom is much the lighter. Reactants and products are each at their lowest found, and apart, from runs that aren't among those timed here. Atoms count as bonded within 1.22 times the sum of their covalent radii plus 0.1 Å, and hollows of different stacking aren't told apart.", "search": "The learned potential PET-MAD began 18 scans and 40 guesses with the bonds half made, and refined the lowest, which it also tried at 24 other places. Another learned potential climbed from 32 copies of the lowest tops. DFT tried 2 of the lowest paths, and a lower one may exist. Moves between sites and conformers are taken to be faster than the step. One calculator jumped between all these structures, which is the likely cause of any warning on its trajectory's energy.", "known_errors": ["Against 15 barriers of small molecules on Ru, Rh, Ir and NiAl, derived from measurements (three are those of functionals that match molecular beams, one of them RPBE), the mean absolute error was 0.41 eV (46% of the mean size) in rev-vdW-DF2, 0.50 (55%) in r²SCAN+rVV10, 0.35 (39%) in optB88-vdW and 0.16 (18%) in RPBE. On average rev-vdW-DF2 put the 7 from the gas 0.56 eV (77%) too low, the 5 splittings on the surface 0.29 eV (31%) too low and the 3 recombinations 0.28 eV (22%) too high. In rev-vdW-DF2, 29 differences between them of over 0.2 eV (0.87 on average) were 58% off, and 86% had the right sign. So rev-vdW-DF2 missed our pass mark (0.2 eV and 25%, with differences under 50% off and 85% right in sign). RPBE met it. Trends between faces are barely tested. No measured case had a halogen, a precursor or a large ligand, or was on Mo or a silicide.", "No measured case had B, Si, P, a bare cluster or a C–C scission, and the error in an energy of formation grows with each atom.", "A random 162 steps were searched again on PET-MAD alone, about three times as hard and from another seed. In rev-vdW-DF2 its top was over 0.1 eV lower (about 14% of a typical barrier) in 24, and that much higher in 11. Only 10 of the lower ones were converged saddles that lead to the products, and those were at most 0.5 eV lower.", "As a test of the program alone, VASP made r²SCAN+rVV10 single points on the same structures for 1099 steps of smaller fragments without spin. Its barriers differed from our DFT code's by a mean 0.004 eV (0.6% of their mean size), and by at most 0.03."], "outcome": "The top is a saddle that was converged on DFT's forces, with a negative curvature along its mode. DFT relaxations from its two sides gave the structures before and after it. Those could stop at 0.05 eV/Å, so either may be a shelf and no true minimum.", "top_above_the_reactants_eV": {"rev-vdW-DF2": 1.12, "r²SCAN+rVV10": 1.36, "optB88-vdW": 1.21, "RPBE": 1.23, "range": "0.24 eV, 20% of their mean size (0.24 eV without RPBE)"}, "reaction_energy_eV": {"rev-vdW-DF2": 0.24, "r²SCAN+rVV10": 0.4, "optB88-vdW": 0.19, "RPBE": 0.22, "range": "0.21 eV, 80% of their mean size (0.21 eV without RPBE)", "signs": "agree"}, "rates": {"about": "By transition-state theory, at kT/h over the highest in free energy of the top and the two sides, with no tunnelling, diffusion or count of equivalent paths. Where two fragments meet, a constant is per site, and is to be multiplied by both coverages. The adsorbate's atoms vibrate harmonically on a rigid slab, with imaginary modes and those under 50 cm⁻¹ raised to that, which understates the entropy of what is loosely bound.", "°C": [200, 300, 400], "forward": {"rev-vdW-DF2_zero_point_change_to_the_top_eV": -0.03, "rev-vdW-DF2_prefactor_over_the_top_at_300_°C_per_s": "1.2e+13", "log10_rate_constant_per_s": {"rev-vdW-DF2": [1.5, 3.5, 5.0], "r²SCAN+rVV10": [-1.1, 1.4, 3.2], "optB88-vdW": [0.5, 2.7, 4.3], "RPBE": [0.3, 2.5, 4.1], "range": [2.6, 2.1, 1.8], "range_without_RPBE": [2.6, 2.1, 1.8]}}, "backward": {"rev-vdW-DF2_zero_point_change_to_the_top_eV": -0.02, "rev-vdW-DF2_prefactor_over_the_top_at_300_°C_per_s": "8.4e+12", "log10_rate_constant_per_s": {"rev-vdW-DF2": [3.8, 5.4, 6.5], "r²SCAN+rVV10": [3.0, 4.7, 6.0], "optB88-vdW": [2.3, 4.2, 5.5], "RPBE": [2.4, 4.3, 5.6], "range": [1.5, 1.2, 1.0], "range_without_RPBE": [1.5, 1.2, 1.0]}}}, "in_rev-vdW-DF2": {"apart": {"P2*": "P to 2 Al and 1 Ta (×2)", "P*": "P to 2 Al and 1 Ta"}, "along_the_path": {"before": {"eV_against_the_top_on_the_structures_mesh": -0.53, "parting_P1–P2_Å": 2.19, "bonded": "P to 3 Al and 1 Ta (×2)"}, "top": {"eV_against_the_top_on_the_structures_mesh": 0.0, "parting_P1–P2_Å": 2.91, "bonded": "P to 3 Al and 1 Ta (×2)"}, "after": {"eV_against_the_top_on_the_structures_mesh": -0.03, "parting_P1–P2_Å": 3.26, "bonded": "P to 3 Al and 1 Ta (×2)"}}, "at_the_top": {"bonds_to_the_slab_Å": {"P1–Al(s)": [2.41, 2.42, 2.47], "P1–Ta(s)": [2.65], "P2–Al(s)": [2.41, 2.42, 2.47], "P2–Ta(s)": [2.65]}, "bader_charge_e": -3.24, "bader_charges_e": {"P1": -1.62, "P2": -1.62}, "work_function_eV": {"clean": 4.01, "with_it": 4.28}, "d_band_centre_of_the_bonded_atoms_when_clean_eV": 0.47, "largest_move_of_a_slab_atom_Å": 0.21, "wavenumbers_cm-1": "119i 109 235 239 247 264", "structure_Å": "P1 0.00 0.00 0.93; P2 2.91 -0.01 0.93; Ta(s) 1.45 0.00 -1.29; Al(s) -1.32 0.00 -1.15; Al(s) 0.11 2.28 0.15; Al(s) 0.11 -2.28 0.14; Al(s) 4.23 -0.01 -1.15; Al(s) 2.80 -2.28 0.14; Al(s) 2.80 2.27 0.14"}}, "run_times": ["a search for a fragment's poses with the learned potential PET-MAD (86 atoms): 117 s on 16 vCPUs (Intel Xeon).", "a search for a step's saddles with the learned potential PET-MAD (86 atoms): 331 s on 16 vCPUs (AMD EPYC).", "rev-vdW-DF2 search for a saddle and its ends in our DFT code, with the learned potential PET-MAD choosing the steps (86 atoms): 489 s on 16 vCPUs (AMD EPYC).", "rev-vdW-DF2 relaxation of a slab in our DFT code (84 atoms): 35 s on 16 vCPUs (AMD EPYC).", "rev-vdW-DF2 single point on a slab in our DFT code, with a search for lower electronic states, 3 runs (84 to 86 atoms): 15 to 198 s each on 16 vCPUs (AMD EPYC).", "r²SCAN+rVV10 single point on a slab in our DFT code, with a search for lower electronic states, 2 runs (84 to 86 atoms): 89 to 103 s each on 16 vCPUs (AMD EPYC).", "optB88-vdW single point on a slab in our DFT code, with a search for lower electronic states, 2 runs (84 to 86 atoms): 40 to 43 s each on 16 vCPUs (AMD EPYC).", "RPBE single point on a slab in our DFT code, with a search for lower electronic states, 2 runs (84 to 86 atoms): 25 to 34 s each on 16 vCPUs (AMD EPYC).", "searches for saddles and their ends with a learned potential, and not DFT (86 atoms): 19 s on one shared H100.", "rev-vdW-DF2 force constants of an adsorbate by finite differences in our DFT code (86 atoms): 145 s on 16 vCPUs (AMD EPYC)."]}